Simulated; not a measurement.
{"formula": "Ag2PtBr5", "space_group": "Cmcm", "property": "orbital make-up of the electronic states", "method": {"name": "r²SCAN+rVV10, with Löwdin's projections of the states", "program": "our DFT code", "known_error": "In our tests on 61 crystals, our DFT code and VASP agreed within 0.05 eV on a centre and 1 point on a share nine times in ten, but another choice of orbitals often changes a share by 10 to 60% of itself, and typically moves a centre by 0.1 eV, or by 0.3 for an early metal's d and 0.7 for a metal's p."}, "notes": ["Our DFT code projects the states on free atoms' orbitals, made orthogonal by Löwdin's method, and our own script averages over energy, so counts and shares are approximate.", "A shell's centre is the mean energy of the middle 80% of its filled states, over all its element's atoms, and its marks are the means around their 10% and 90% points. Its count includes its share of the bonds, so a formally empty shell has one too.", "Energies are from the Fermi level, and states are counted down to −12 eV, or −17 for Br 4p. A shell may have gaps between its marks, so its centre is a mean and needn't be a level. Weight in a distant band can pull a mark far out, and the centre too.", "Densities of states are of both spins, and are converged to about 5%, except beside narrow peaks and in dips. Those at the Fermi level are averaged over about 0.1 eV, so beside a steep edge they take in its tail.", "The rest of the states lies in shells that aren't named, such as most elements' outer s, or in no orbital, as between the atoms. Most metals' empty p shells aren't projected on, so their neighbours' counts and shares take in part of that weight.", "These states are calculated without spin–orbit coupling, which would split Br 4p and Pt 5d."], "caution": "The crystal's structure or ground state is in some doubt; see the notes after the results.", "values": {"filled_shells": {"Ag 4d": {"electrons_per_atom": 9.9, "centre_eV": -2.84, "lower_mark_eV": -4.2, "upper_mark_eV": -1.4}, "Pt 5d": {"electrons_per_atom": 8.5, "centre_eV": -3.52, "lower_mark_eV": -5.6, "upper_mark_eV": -1.3}, "Br 4p": {"electrons_per_atom": 5.3, "centre_eV": -3.2, "lower_mark_eV": -5.5, "upper_mark_eV": -1.0}}, "states_at_the_fermi_level_per_eV_per_atom": 0.061, "mean_states_per_eV_per_atom_in_ranges_from_the_fermi_level": {"−1.5 to 0 eV": 0.74, "−0.3 to 0 eV": 0.074, "0 to 0.3 eV": 0.061, "0 to 1.5 eV": 0.21}, "shares_at_the_fermi_level_percent": {"Br 4p": 51, "Pt 5d": 41, "Ag 4d": 2, "the rest": 7}, "states_at_the_fermi_level_per_eV_per_atom_of_its_element": {"Ag 4d": 0.004, "Pt 5d": 0.2, "Br 4p": 0.049}}, "structure": {"cell": {"a": 5.462, "b": 12.267, "c": 12.863}, "sites": [["Ag", "8f", 0, 0.1889, 0.0568], ["Pt", "4c", 0, 0.7934, 0.25], ["Br", "4c", 0, 0.2931, 0.25], ["Br", "8f", 0, 0.0631, 0.6175], ["Br", "8f", 0, 0.3487, 0.6124]], "relaxed_in": "r²SCAN+rVV10", "starting_structure": "a calculated one from the Alexandria database"}, "ground_state": {"method": "r²SCAN+rVV10", "program": "our DFT code", "energy_above_hull_meV_per_atom": 53, "magnetic_order": "none"}, "notes_on_the_results": {"notes": ["Within 1.5 eV of the Fermi level the density of states, per eV and atom and averaged over about 0.1 eV, is highest (1.24) at −1.35 eV. Within 1.5 eV of the Fermi level it is lowest (0.061) at +0.15 eV.", "The remaining notes are on the crystal's structure and ground state.", "The crystal's relaxation moved far from the starting structure.", "In our runs, under 1% of the halogen-rich crystals that began from a measured structure were metals without moments. So the real crystal may distort, split its valences or take moments, and have a gap, though HSE06 seldom opened one in such a metal's own structure."]}, "run_times": {"this_property": ["Our DFT code, r²SCAN+rVV10 single point with density of states (16 atoms, 147 k-points, 845-point k-mesh for the density of states): 68 s on 16 vCPUs (Intel Xeon)."]}}